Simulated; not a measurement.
{"formula": "MnOsSb2O6", "space_group": "P2_1/c", "property": "band gap", "method": {"name": "HSE06, without phonons or spin–orbit coupling", "program": "dft", "known_error": "In our tests on 44 magnetic insulators of 3d metals, HSE06 missed the measured gap, mostly an edge of absorption, by 0.7 eV on average, and was usually too wide."}, "notes": ["The least direct gap is taken within one spin.", "HSE06's band edges were sought on its k-mesh, at points where the ground state's bands lie at or near their edges, and where its own levels pointed to a narrower gap. So a place that symmetry doesn't fix is usually taken from those bands, and is only rough.", "Spin–orbit coupling, which is left out, may change this gap.", "An atomic sphere holds only a third to three quarters of a 4d or 5d ion's spin.", "Coordinates of k are in the reciprocal axes of the conventional cell.", "The remaining notes are on the crystal's structure and ground state.", "The magnetic orders were compared without spin–orbit coupling, which is strong on Os, and can change which is lowest.", "r²SCAN+U can choose the wrong magnetic order, or give one to a crystal that really has none."], "caution": "Some of these results are doubtful; see the notes after them.", "structure": {"cell": {"a": 5.367, "b": 6.067, "c": 9.377, "beta": 125.26}, "sites": [["Mn", "2a", 0, 0, 0], ["Os", "2d", 0.5, 0, 0.5], ["Sb", "4e", 0.2611, 0.028, 0.7418], ["O", "4e", 0.106, 0.045, 0.2577], ["O", "4e", 0.1982, 0.6609, 0.0382], ["O", "4e", 0.4262, 0.2061, 0.0617]], "relaxed_in": "r²SCAN+U (U = 1.7 eV on Mn)", "starting_structure": "a calculated one from the Open Quantum Materials Database"}, "values": {"band_gap_eV": 1.39, "gap_type": "indirect", "valence_top_at": "near k = (0.17, 0, 0.09)", "conduction_bottom_at": "zone-boundary point k = (0.5, 0.5, −0.5)", "least_direct_gap_eV": 1.52, "least_direct_gap_at": "near k = (0.17, 0, 0.09)", "band_gap_with_spin_orbit_eV": null, "sizes_of_the_largest_moments_within_atomic_spheres_μB": {"Mn": 4.24, "Os": 0.97}}, "ground_state": {"method": "r²SCAN+U", "program": "dft", "energy_above_hull_meV_per_atom": 277, "band_gap_eV": 0.41, "band_gap_with_spin_orbit_eV": 0.35, "magnetic_order": "ferrimagnetic"}, "notes_on_the_results": {"notes": ["Both edges belong to the majority spin.", "HSE06 can hold up moments and open a false gap in a compound of a 4d or 5d metal that is really a metal, as many ruthenates and molybdates are.", "HSE06 with spin–orbit coupling isn't set up here for magnets. The change that the coupling makes in r²SCAN+U would leave a gap of 1.33 eV, but what it does to this partly filled shell there needn't hold in HSE06."]}, "run_times": {"this_property": ["HSE06 single point with band energies (20 atoms, 36 k-points, bands at 9 k-points, spin-polarised): 1.9 min on 16 vCPUs (Intel Xeon)."]}}